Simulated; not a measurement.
{"formula": "Ca3IrO6", "space_group": "R-3", "property": "orbital make-up of the electronic states", "method": {"name": "r²SCAN, with Löwdin's projections of the states", "program": "our DFT code", "known_error": "In our tests on 61 crystals, our DFT code and VASP agreed within 0.05 eV on a centre and 1 point on a share nine times in ten, but another choice of orbitals often changes a share by 10 to 60% of itself, and typically moves a centre by 0.1 eV, or by 0.3 for an early metal's d and 0.7 for a metal's p."}, "notes": ["Our DFT code projects the states on free atoms' orbitals, made orthogonal by Löwdin's method, and our own script averages over energy, so counts and shares are approximate.", "A shell's centre is the mean energy of the middle 80% of its filled states, over all its element's atoms, and its marks are the means around their 10% and 90% points. Its count includes its share of the bonds, so a formally empty shell has one too.", "What a shell has below the lowest energy that is counted, as in the 2s bands of N, O and F, is left out, so its count can be short.", "Energies are from the valence-band top, and states are counted down to −12 eV. A shell may have gaps between its marks, so its centre is a mean and needn't be a level. Weight in a distant band can pull a mark far out, and the centre too.", "The shares of the highest filled and the lowest empty state are means over any states that are degenerate with them. Those within 0.3 eV can differ, since a flatter band nearby can outweigh that state.", "The rest of the states lies in shells that aren't named, such as most elements' outer s, or in no orbital, as between the atoms. Most metals' empty p shells aren't projected on, so their neighbours' counts and shares take in part of that weight.", "The empty d shell of Ca is projected on for the shares, and not for the counts.", "The d shell of Ca is wide enough to take in part of the neighbours' states, so its weight in the filled states can be too high.", "These states are calculated without spin–orbit coupling, which would split Ir 5d.", "The remaining notes are on the crystal's structure and ground state.", "With spin–orbit coupling a gap in r²SCAN is usually too narrow, so it needn't be nearer the real one than the gap without.", "The magnetic orders were compared without spin–orbit coupling, which is strong on Ir, and can change which is lowest.", "r²SCAN can choose the wrong magnetic order, or give one to a crystal that really has none."], "caution": "The crystal's structure or ground state is in some doubt; see the notes after the results.", "structure": {"cell": {"a": 9.362, "c": 10.914}, "sites": [["Ca", "18f", 0.042, 0.2697, 0.204], ["Ir", "3a", 0, 0, 0], ["Ir", "3b", 0, 0, 0.5], ["O", "18f", 0.027, 0.1786, 0.8956], ["O", "18f", 0.027, 0.1861, 0.4035]], "relaxed_in": "r²SCAN", "starting_structure": "a calculated one from the Open Quantum Materials Database"}, "values": {"filled_shells": {"Ir 5d": {"electrons_per_atom": 6.0, "centre_eV": -4.9, "lower_mark_eV": -6.1, "upper_mark_eV": -0.2}, "O 2p": {"electrons_per_atom": 5.1, "centre_eV": -2.42, "lower_mark_eV": -5.4, "upper_mark_eV": -0.8}}, "shares_within_0.3_eV_of_the_valence_band_top_percent": {"O 2p": 58, "Ir 5d": 35, "Ca 3d": 4, "the rest": 3}, "shares_within_0.3_eV_of_the_conduction_band_bottom_percent": {"Ir 5d": 50, "O 2p": 42, "Ca 3d": 5, "the rest": 3}, "shares_of_the_highest_filled_state_percent": {"O 2p": 60, "Ir 5d": 34, "Ca 3d": 3, "the rest": 3}, "shares_of_the_lowest_empty_state_percent": {"Ir 5d": 52, "O 2p": 36, "Ca 3d": 8, "the rest": 4}}, "ground_state": {"method": "r²SCAN", "program": "our DFT code", "energy_above_hull_meV_per_atom": 0, "magnetic_order": "ferrimagnetic"}, "notes_on_the_results": {"notes": ["The remaining notes are on the crystal's structure and ground state.", "Its opposed Ir moments are equal, as in an antiferromagnet, and it counts as ferrimagnetic only because no symmetry relates their sites.", "Without a U, the gap in r²SCAN of a compound with moments on an open d shell can be several times too narrow."]}, "run_times": {"this_property": ["Our DFT code, r²SCAN single point with density of states, 2 runs (20 atoms, 4×4×4 k-mesh, 9×9×9 k-mesh for the density of states, spin-polarised): 61 to 64 s each on 16 vCPUs (Intel Xeon).", "Of these, the runs added for the analysis of the shells used 16 vCPU-minutes.", "Of these, the runs added for the analysis of the band edges used 17 vCPU-minutes."]}}